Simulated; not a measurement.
{"formula": "SrTaF7", "space_group": "P2_1/m", "property": "phonon spectrum", "method": {"name": "harmonic phonons by finite displacements in r²SCAN", "program": "The DFT code for the forces and phonopy 4.13 for the interpolation, with our own scripts for the force constants and sums", "known_error": "In our tests of r²SCAN on insulators without moments, the highest optical frequency at Γ, without any longitudinal shift, was typically 1.3% from the measured one (91 crystals) and the entropy at 298 K 1.2% (62), with nine in ten within about 6 and 4%, but one soft polar mode was 30% too low."}, "notes": ["The force constants are from frozen waves at 8 distinct wavevectors, on a superlattice that is at least 9 Å across.", "The LO–TO splitting is from Born charges and ε∞ found by perturbation theory with r²SCAN.", "The optical frequencies at Γ are without the shift of the longitudinal modes.", "On a superlattice under 10 Å across the displacements may be off by 5% or more, since it has few of the long waves on which they rest.", "The sums over the modes are given whether or not the crystal survives to each temperature, and leave out anharmonicity and thermal expansion.", "An instability between the calculated wavevectors could be missed, as could a weak one to a uniform strain.", "The Debye temperature is that of a Debye spectrum with the same mean frequency, and can lie far from the usual one, which rests on the sound waves.", "The dispersion's lines are in the reciprocal axes of the conventional cell, and run from Γ up to the wave that doubles the primitive cell. A point with * is interpolated, which is least sure for the lowest branches, and can make a real mode imaginary. At ζ = 0 the longitudinal modes have their shift for that direction. On a superlattice under 10 Å across, a low mode with * can be off by half or more, as one was in our test of HfVGe.", "Wavevectors q are in the reciprocal axes of the conventional cell.", "The values leave out spin–orbit coupling.", "The remaining notes are on the crystal's structure and ground state.", "The gap of a halide in r²SCAN is typically 25 to 35% too narrow, by our tests."], "values": {"has_imaginary_modes": false, "highest_frequency_cm-1": 664, "optical_frequencies_at_gamma_cm-1": [45, 69, 75, 82, 89, 96, 97, 101, 105, 118, 122, 126, 131, 138, 141, 149, 159, 168, 169, 250, 259, 266, 266, 278, 284, 286, 293, 299, 309, 318, 319, 332, 339, 344, 380, 382, 386, 433, 451, 454, 466, 480, 488, 502, 516, 560, 570, 584, 588, 656, 661], "highest_longitudinal_frequency_at_gamma_cm-1": 664, "frequencies_at_zone_boundary_cm-1": {"q = (1/2, 1/2, 1/2)": [41, 41, 67, 67, 78, 78, 97, 97, 108, 108, 111, 111, 128, 128, 138, 138, 147, 147, 156, 156, 168, 168, 244, 244, 266, 266, 295, 295, 303, 303, 314, 314, 320, 320, 340, 340, 354, 354, 378, 378, 436, 436, 475, 475, 489, 489, 521, 521, 567, 567, 595, 595, 655, 655], "q = (0, 1/2, 0)": [46, 46, 51, 51, 74, 74, 93, 93, 102, 102, 107, 107, 116, 116, 134, 134, 138, 138, 148, 148, 169, 169, 261, 261, 268, 268, 285, 285, 296, 296, 309, 309, 313, 313, 331, 331, 369, 369, 383, 383, 450, 450, 459, 459, 484, 484, 509, 509, 563, 563, 629, 629, 658, 658], "q = (0, 0, 1/2)": [47, 56, 56, 58, 66, 72, 85, 91, 106, 111, 112, 115, 126, 126, 127, 133, 135, 138, 142, 143, 166, 170, 256, 265, 269, 276, 280, 282, 292, 296, 301, 302, 305, 322, 326, 350, 358, 374, 380, 385, 434, 459, 460, 463, 466, 481, 540, 542, 571, 576, 576, 629, 660, 661], "q = (0, 1/2, 1/2)": [48, 48, 65, 65, 88, 88, 98, 98, 100, 100, 104, 104, 113, 113, 128, 128, 137, 137, 157, 157, 176, 176, 259, 259, 268, 268, 276, 276, 290, 290, 306, 306, 317, 317, 331, 331, 369, 369, 381, 381, 447, 447, 463, 463, 469, 469, 524, 524, 558, 558, 631, 631, 661, 661], "q = (1/2, 0, 0)": [53, 57, 60, 85, 91, 92, 94, 94, 108, 110, 113, 126, 126, 127, 130, 145, 147, 153, 153, 162, 166, 181, 228, 254, 263, 277, 280, 290, 297, 308, 310, 316, 317, 319, 324, 343, 347, 372, 376, 378, 430, 445, 469, 476, 483, 503, 510, 519, 563, 568, 570, 625, 658, 660], "q = (1/2, 1/2, 0)": [61, 61, 68, 68, 82, 82, 100, 100, 118, 118, 120, 120, 128, 128, 129, 129, 145, 145, 151, 151, 172, 172, 241, 241, 275, 275, 297, 297, 298, 298, 307, 307, 319, 319, 332, 332, 361, 361, 374, 374, 437, 437, 475, 475, 490, 490, 513, 513, 568, 568, 601, 601, 656, 656], "q = (1/2, 0, 1/2)": [63, 65, 68, 69, 78, 85, 90, 92, 96, 98, 109, 122, 132, 134, 135, 146, 149, 150, 155, 155, 161, 169, 236, 257, 273, 278, 283, 290, 298, 311, 311, 312, 312, 320, 335, 339, 359, 369, 370, 371, 429, 445, 469, 472, 481, 516, 517, 527, 568, 569, 570, 607, 654, 658]}, "dispersion_cm-1": {"(ζ, 0, 0)": {"ζ = 0": [0, 0, 0, 45, 69, 75, 82, 89, 96, 97, 101, 105, 122, 126, 131, 137, 141, 149, 155, 159, 169, 177, 250, 259, 266, 278, 281, 284, 293, 299, 301, 309, 318, 320, 332, 344, 345, 380, 385, 386, 433, 454, 455, 466, 480, 488, 516, 540, 560, 570, 584, 630, 661, 664], "ζ = 1/4*": [36, 44, 50, 59, 82, 88, 90, 94, 96, 99, 108, 116, 124, 127, 133, 143, 146, 150, 151, 164, 168, 172, 240, 257, 269, 274, 279, 288, 295, 305, 308, 310, 314, 323, 328, 343, 345, 378, 378, 382, 431, 447, 466, 468, 483, 492, 514, 534, 559, 568, 578, 628, 659, 663], "ζ = 1/2": [53, 57, 60, 85, 91, 92, 94, 94, 108, 110, 113, 126, 126, 127, 130, 145, 147, 153, 153, 162, 166, 181, 228, 254, 263, 277, 280, 290, 297, 308, 310, 316, 317, 319, 324, 343, 347, 372, 376, 378, 430, 445, 469, 476, 483, 503, 510, 519, 563, 568, 570, 625, 658, 660]}, "(0, ζ, 0)": {"ζ = 0": [0, 0, 0, 45, 69, 75, 82, 91, 96, 97, 105, 118, 122, 122, 126, 131, 137, 141, 159, 168, 168, 169, 250, 266, 266, 278, 282, 286, 293, 295, 303, 309, 318, 319, 332, 339, 349, 380, 382, 386, 449, 451, 454, 466, 480, 488, 502, 516, 560, 584, 588, 646, 656, 661], "ζ = 1/4*": [24, 28, 48, 58, 64, 65, 91, 91, 97, 98, 106, 115, 122, 123, 127, 128, 136, 141, 156, 158, 168, 170, 253, 266, 266, 275, 280, 290, 293, 294, 305, 312, 314, 318, 326, 338, 358, 377, 382, 385, 450, 451, 455, 463, 481, 488, 503, 514, 560, 570, 608, 642, 656, 660], "ζ = 1/2": [46, 46, 51, 51, 74, 74, 93, 93, 102, 102, 107, 107, 116, 116, 134, 134, 138, 138, 148, 148, 169, 169, 261, 261, 268, 268, 285, 285, 296, 296, 309, 309, 313, 313, 331, 331, 369, 369, 383, 383, 450, 450, 459, 459, 484, 484, 509, 509, 563, 563, 629, 629, 658, 658]}, "(0, 0, ζ)": {"ζ = 0": [0, 0, 0, 45, 69, 75, 82, 89, 96, 101, 104, 105, 118, 122, 126, 131, 137, 141, 149, 160, 169, 202, 250, 259, 266, 267, 278, 284, 293, 299, 309, 310, 318, 325, 332, 344, 349, 380, 382, 386, 433, 451, 454, 466, 480, 495, 516, 550, 560, 570, 584, 629, 659, 661], "ζ = 1/4*": [29, 31, 50, 53, 70, 71, 84, 92, 102, 105, 106, 114, 116, 118, 128, 128, 138, 141, 147, 151, 168, 190, 252, 266, 267, 268, 279, 283, 296, 297, 306, 306, 309, 325, 327, 349, 352, 377, 381, 386, 434, 452, 458, 466, 475, 484, 530, 547, 566, 572, 581, 629, 659, 661], "ζ = 1/2": [47, 56, 56, 58, 66, 72, 85, 91, 106, 111, 112, 115, 126, 126, 127, 133, 135, 138, 142, 143, 166, 170, 256, 265, 269, 276, 280, 282, 292, 296, 301, 302, 305, 322, 326, 350, 358, 374, 380, 385, 434, 459, 460, 463, 466, 481, 540, 542, 571, 576, 576, 629, 660, 661]}}, "density_of_states": {"bin_width_cm-1": 40, "percent_of_modes": [1, 8, 14, 14, 4, 1, 7, 13, 6, 6, 2, 7, 4, 3, 4, 2, 4]}, "mean_frequency_cm-1": 288, "mean_frequency_by_element_cm-1": {"Sr": 128, "Ta": 199, "F": 324}, "debye_temperature_of_the_mean_frequency_K": 553, "widest_gap_cm-1": 43, "branch_groups": [{"branches": 22, "range_cm-1": [0, 202], "kinetic_energy_percent": {"F": 56, "Sr": 27, "Ta": 17}}, {"branches": 18, "range_cm-1": [228, 386], "kinetic_energy_percent": {"F": 91}}, {"branches": 14, "range_cm-1": [429, 664], "kinetic_energy_percent": {"F": 94}}], "zero_point_energy_meV_per_atom": 53.6, "vibrational_free_energy_meV_per_atom": {"50 K": 53, "100 K": 51, "200 K": 37, "298 K": 16, "600 K": -89, "1000 K": -285}, "vibrational_entropy_J_per_K_mol_atoms": {"50 K": 2.6, "100 K": 7.8, "200 K": 17.4, "298 K": 25.0, "600 K": 40.6, "1000 K": 53.0}, "isochoric_heat_capacity_J_per_K_mol_atoms": {"50 K": 4.9, "100 K": 10.4, "200 K": 17.3, "298 K": 20.6, "600 K": 23.7, "1000 K": 24.5}, "isochoric_specific_heat_at_298_K_J_per_g_K": 0.462, "mean_on_site_force_constant_N_per_m": {"Sr": 97, "Ta": 736, "F": 150}, "rms_displacement_along_one_axis_at_298_K_Å": {"Sr": 0.094, "Ta": 0.08, "F": 0.128}, "rms_displacement_along_one_axis_at_0_K_Å": {"Sr": 0.042, "Ta": 0.03, "F": 0.065}, "rms_displacement_by_axis_at_298_K_Å": {"Sr": {"a": 0.101, "b": 0.094, "c": 0.087}, "Ta": {"a": 0.079, "b": 0.083, "c": 0.078}, "F": {"a": 0.123, "b": 0.134, "c": 0.125}}}, "structure": {"cell": {"a": 4.875, "b": 7.218, "c": 6.718, "beta": 94.29}, "sites": [["Sr", "2e", 0.031, 0.25, 0.3169], ["Ta", "2e", 0.4644, 0.25, 0.7817], ["F", "2e", 0.1671, 0.25, 0.9542], ["F", "2e", 0.5837, 0.25, 0.5053], ["F", "2e", 0.649, 0.25, 0.0514], ["F", "4f", 0.1923, 0.0758, 0.6412], ["F", "4f", 0.3239, 0.5264, 0.2155]], "relaxed_in": "r²SCAN", "starting_structure": "a calculated one from the Materials Project"}, "ground_state": {"method": "r²SCAN", "program": "dft", "energy_above_hull_meV_per_atom": 0, "magnetic_order": "none"}, "notes_on_the_results": {"notes": ["The zone's boundary is listed only where a wave doubles the cell. The softest mode there has 58% of its kinetic energy on F, 28% on Ta and 14% on Sr. F moves furthest."]}, "run_times": {"this_property": ["r²SCAN single point, 33 runs (18 atoms, 48 k-points): 18 to 25 s each on 4 vCPUs (AMD EPYC), summing to 12 min.", "r²SCAN single point, 104 runs (36 atoms, 24 k-points): 11 to 21 s each on 16 vCPUs (AMD EPYC), summing to 25 min.", "r²SCAN DFPT permittivity and Born charges with their ground state (18 atoms, 40 k-points, further k-points of its own for the field's response): 9 s on 16 vCPUs (AMD EPYC).", "phonopy, phonon spectrum and thermal properties from given force constants (18 atoms): 6 s on 4 vCPUs (AMD EPYC).", "phonopy, phonon density of states from given force constants (18 atoms): 3 s on 4 vCPUs (AMD EPYC).", "phonopy, phonon dispersion from given force constants (18 atoms): 2 s on 4 vCPUs (AMD EPYC).", "Together these used 7.5 vCPU-hours."]}}